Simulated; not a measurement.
{"formula": "BaAg3Sn2", "space_group": "C2/m", "property": "optical response and colour of a metal", "method": {"name": "r²SCAN", "program": "dft", "known_error": "In our tests on 21 metals, its reflectance near 633 nm missed the measured one by 4 percentage points in the median, but by 19 to 28 in copper, TiN and AuAl₂, and in an earlier test by 38 in VN."}, "notes": ["The spectrum is that of independent particles, without local fields or spin–orbit coupling. The free electrons' damping isn't calculated, but taken as 0.1 eV. The transitions between bands are smeared by 0.1 eV, and their lifetimes, which would smooth peaks and dips, are left out.", "A reflectance is a flat surface's at normal incidence, and the colour is that of its mirror reflection in daylight. They and ε are means over polarisations. The film is free-standing and has that mean ε, and the sunlight is AM1.5G. The sphere is far smaller than the wavelength, and a value for a range is a mean over photon energy.", "r²SCAN puts the filled d bands of Ag too high, so any transitions from them begin too low, in a true metal by some tenths of an eV.", "The lowest plasmon is taken as the first energy at which ε₁ rises through zero with an ε₂ under 2, or under 5 if that zero is sharp. The strongest peak of energy loss can lie far higher. Over 8 eV ε₁ often grazes zero, so the plasmon can be many eV wide, and another zero could have counted. Its energy hasn't been tested against measurement."], "structure": {"cell": {"a": 17.894, "b": 4.727, "c": 8.124, "beta": 115.11}, "sites": [["Ba", "4i", 0.1508, 0, 0.0793], ["Ag", "4i", 0.0257, 0, 0.3623], ["Ag", "4i", 0.3079, 0, 0.5404], ["Ag", "4i", 0.4109, 0, 0.3497], ["Sn", "4i", 0.1836, 0, 0.665], ["Sn", "4i", 0.4761, 0, 0.8074]], "relaxed_in": "r²SCAN", "starting_structure": "a calculated one from the Alexandria database"}, "values": {"unscreened_plasma_energy_of_free_electrons_eV": 3.67, "least_unscreened_plasma_energy_over_polarisations_eV": 2.53, "polarisation_of_plasmon_and_onset": "in the direction in which the crystal conducts best", "lowest_plasmon_eV": 10.1, "interband_onset_eV": null, "reflectance_percent": {"450 nm": 47, "550 nm": 48, "633 nm": 49, "650 nm": 49}, "permittivity_at_633_nm": {"ε1": 0.41, "ε2": 16}, "interband_ε2": {"0.5 eV": 49, "0.75 eV": 27, "1 eV": 19, "1.25 eV": 18, "1.5 eV": 17, "2 eV": 15, "3 eV": 11, "5 eV": 5.3}, "colour_CIELAB": {"L*": 75, "a*": 1, "b*": 1, "C*": 1}, "sunlight_absorbed_by_an_opaque_piece_percent": 46, "daylight_through_a_10_nm_film_percent": 31, "width_of_hyperbolic_range_eV": 0.0, "absorption_of_a_small_sphere_in_water_um2_per_um3": {"400 to 700 nm": 19, "700 to 1350 nm": 7.7}, "mean_interband_ε2_from_800_to_2500_nm": 24}, "ground_state": {"method": "r²SCAN", "program": "dft", "energy_above_hull_meV_per_atom": 62, "magnetic_order": "none"}, "notes_on_the_results": {"notes": ["The free electrons' plasma energy is 3.67 eV (4.9 along b, 3.1 along a and 2.5 perpendicular to the ab plane). The plasmon is given for light polarised in the direction in which the crystal conducts best. That polarisation's ε₁ first rises through zero at 2.18 eV, but with an ε₂ of 11 that is too damped to count as a plasmon. The lowest zero that is sharp, or has little loss, is the plasmon at 10.10 eV.", "For light polarised in the direction in which the crystal conducts best, the ε₂ of the transitions between bands is already over 1 at 0.3 eV, the lowest energy that is looked at, so no onset is given. A clear window, in which it stays under 1 just above the plasmon, is looked for only where the plasmon lies under 5 eV.", "At 633 nm, by axis, ε is −1.2 + 12i along b, −1.2 + 18i at 15° from c and 3.6 + 17i at 40° from a. Depending on the polarisation, the reflectance runs from 47 to 53%, a contrast of 5 points by the unrounded values.", "The absorption of a small sphere of it in water has no strong, clear peak between 0.5 and 5 eV, but rises to 100 μm² per μm³ by 5 eV. The sphere's plasmon needs ε₁ near −3.5 and a small ε₂.", "From 1.07 eV to 3.25 eV, ε₁ is negative for one polarisation and positive for another. But to count as hyperbolic it has to be larger in size than ε₂ in both, and no such range is 0.05 eV wide. Within that stretch it comes nearest at 1.35 eV, where ε is −4.7 + 13i along b and 5.2 + 15i at 38° from a."]}, "run_times": {"this_property": ["r²SCAN single point with independent-particle optics (12 atoms, 192 k-points, 96-point k-mesh for the optics, 193 bands, k·p interpolation between the k-points): 67 s on 16 vCPUs (Intel Xeon)."]}}